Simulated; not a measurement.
{"formula": "Cs2RbK2ReO6", "space_group": "C2/m", "property": "spin–orbit splittings at the band edges", "method": {"name": "r²SCAN with spin–orbit coupling", "program": "dft", "known_error": "In our tests on 11 semiconductors with no atom heavier than tellurium, r²SCAN's split-off energies were typically 5% under the measured ones (in Carrier and Wei, arXiv:cond-mat/0403409), while its gaps are usually too narrow, and its spin splittings have had only one test against measurement (Sakano et al., arXiv:1205.3005)."}, "notes": ["The bands, and so the gap, were made self-consistent with spin–orbit coupling, with no atom moved.", "The crystal has an inversion, which with time reversal keeps every level twofold, so no band's spins are split.", "Coordinates of k are in the reciprocal axes of the conventional cell.", "The remaining notes are on the crystal's structure and ground state.", "The gap in r²SCAN is typically 20 to 30% too narrow, by our tests."], "structure": {"cell": {"a": 6.441, "b": 11.252, "c": 6.664, "beta": 110.33}, "sites": [["Cs", "4g", 0, 0.3274, 0], ["Rb", "2a", 0, 0, 0], ["K", "4h", 0, 0.1663, 0.5], ["Re", "2d", 0, 0.5, 0.5], ["O", "4i", 0.3215, 0, 0.6756], ["O", "8j", 0.1838, 0.3808, 0.6748]], "relaxed_in": "r²SCAN", "starting_structure": "a calculated one from the Open Quantum Materials Database"}, "values": {"r²SCAN_gap_without_the_coupling_eV": 2.64, "r²SCAN_gap_with_the_coupling_eV": 2.59, "valence_top_at": "near k = (0.28, 1, 0.14)", "conduction_bottom_at": "zone-boundary point k = (0, 1, 0)", "valence_spin_splitting_meV": 0, "valence_spin_splitting_coefficient_α_eV_Å": 0, "conduction_spin_splitting_meV": 0, "conduction_spin_splitting_coefficient_α_eV_Å": 0}, "ground_state": {"method": "r²SCAN", "program": "dft", "energy_above_hull_meV_per_atom": 8, "magnetic_order": "none"}, "notes_on_the_results": {"notes": ["Without the coupling, neither edge is a threefold level that lies clear of the other bands, so no split-off energy is given."]}, "run_times": {"this_property": ["r²SCAN+SOC single point with band energies (12 atoms, 36 k-points, with a search for the band edges over many further k-points): 13 s on 16 vCPUs (Intel Xeon)."]}}